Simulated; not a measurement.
{"formula": "Nd2Sn2O7", "space_group": "Fd-3m", "property": "relaxed structure and formation energy", "method": {"name": "r²SCAN", "program": "our DFT code", "known_error": "On compounds of trivalent lanthanides with 4f in the core in our tests, it missed measured volumes by 1.5% and five formation enthalpies by 0.1 eV per atom on average. Its competing phases and elements may have used any of our builds. Put on one zero, their energies agreed within 0.13 meV per atom in nine of ten, but about one magnetic run in fifty ended in another state."}, "notes": ["A learned potential took the relaxation's first steps, and DFT finished it. No distortion of lower symmetry was looked for, except any that an order of spins or orbitals brings, so the crystal may be unstable against one.", "The values with spin–orbit coupling rest on a further run, with no atom moved. All the others leave it out.", "The hull is built from a list of measured and predicted phases of these elements, in the same method. Most of those were relaxed by a learned potential and then loosely by DFT, which in a few left the potential's cell as it was.", "A label such as O1 counts that element's sites, in the structure's order.", "The formation energy is relative to double hcp Nd, grey Sn and O₂ molecules.", "Our list of phases has no other structure of this formula, so none was compared.", "Nd is calculated as trivalent, with its 4f electrons held in the core, so their moment and levels are left out. Its PAW file is pslibrary's, regenerated with an added f projector that was set by agreement with VASP.", "Holding 4f in the core leaves false steps in formation energy from one lanthanide to the next. In our tests against measurement, and relative to La₂O₃, the sesquioxides in plain r²SCAN are bound too weakly by 0.4 eV for each Pr, 0.25 for Nd and 0.1 for Sm, and too strongly by up to 0.1 for Tb to Er and 0.2 for Tm. Gd's and Lu's, with 4f in the valence, are 0.15 and 0.2 too weak on that scale. The steps are smaller in alloys. The energy above the hull mostly cancels these steps. A frozen 4f shell overstates the lanthanides' contraction. In our r²SCAN tests against measured cells, insulators' volumes were typically 2% too large with Pr or Nd and 1 to 2% too small with Dy to Tm, against 0.5% too large with Y, La or Lu.", "The gap in r²SCAN is usually too narrow, but the 4f levels that are left out, above all Pr's and Tb's, can really lie inside a wide gap, and make the real one narrower still.", "Its values with spin–orbit coupling are our DFT code's without it, plus the changes that VASP finds in r²SCAN, since our DFT code can't add it with our PAW files that hold 4f electrons in the core."], "values": {"formation_energy_eV_per_atom": -2.786, "energy_above_hull_meV_per_atom": 0, "band_gap_eV": 3.55, "gap_is_direct": true, "least_direct_gap_eV": 3.55, "density_g_per_cm3": 7.08, "volume_Å3_per_atom": 13.59, "magnetic_order_without_4f_moments": "none", "formation_energy_with_spin_orbit_eV_per_atom": -2.777, "band_gap_with_spin_orbit_eV": 3.53, "least_direct_gap_with_spin_orbit_eV": 3.53, "dimensions_of_bonding": 3, "is_polar": false, "nearest_neighbours_Å": {"Sn–O": 2.07, "Nd–O": 2.3}, "neighbours": {"Nd": "8 O (2 at 2.30 and 6 at 2.59 Å, the nearest two 180° apart)", "Sn": "6 O at 2.07 Å [SnO₆ octahedron, angles 82 to 98°]", "O1": "4 Nd at 2.30 Å", "O2": "2 Sn at 2.07 Å (130° apart) and 2 Nd at 2.59 Å"}, "shortest_distances_of_other_pairs_Å": {"Nd–Nd": 3.75, "Nd–Sn": 3.75, "Sn–Sn": 3.75}, "lowest_mixture_of_other_formulas": [{"formula": "SnO2", "space_group": "P4_2/mnm", "share_of_atoms": 0.545, "formation_energy_eV_per_atom": -1.869, "structure_is_from": "the Materials Project"}, {"formula": "Nd2O3", "space_group": "Ia-3", "share_of_atoms": 0.455, "formation_energy_eV_per_atom": -3.616, "structure_is_from": "the Materials Project"}], "energy_above_that_mixture_meV_per_atom": -123}, "measured": ["The measured enthalpy of formation is −2.884 eV per atom, by drop calorimetry, taken here to be of the form with space group Fd-3m (assessed by Khoroshilov et al., 2022).", "The measured magnetic order is antiferromagnetic, in an all-in/all-out pattern, at 0.06 K (quoted by Guo et al., arXiv:1610.03968, 2016). The calculation holds the 4f electrons of Nd in the core, and so leaves out their moments.", "The measured ordered moment of its Nd atoms is 1.71 μB, on a powder (quoted by Luo et al., arXiv:2510.04845, 2025). The calculation holds the 4f electrons of Nd in the core, and so leaves out their moments.", "The measured effective moment of the f ion is 3.4 μB, fitted from 150 to 300 K, from a Curie–Weiss fit to susceptibility, on a pulverised single crystal (Luo et al., arXiv:2510.04845, 2025).", "The measured hardness is 11.2 GPa, a Vickers hardness (quoted by Chernyshev, Physics of the Solid State, 2021).", "A measured enthalpy of formation is usually for about 298 K, and from the elements in their standard states. It includes zero-point motion and the heat that the compound and its elements take up from 0 K, which a calculated formation energy leaves out.", "A real order can be non-collinear, or repeat over a longer distance than any of the few arrangements that are calculated.", "Measured: band gap 3.5 eV (pyrochlore).", "Measured: formation enthalpy -3061 kJ/mol (drop solution calorimetry with the oxides' enthalpies).", "Measured: formation enthalpy -2.884 eV/atom (drop solution calorimetry with the oxides' enthalpies)."], "structure": {"origin_choice": 2, "cell": {"a": 10.616}, "sites": [["Nd", "16c", 0, 0, 0], ["Sn", "16d", 0.5, 0.5, 0.5], ["O", "8a", 0.125, 0.125, 0.125], ["O", "48f", 0.4175, 0.125, 0.125]], "relaxed_in": "r²SCAN", "before_relaxation": {"source": "a calculated one from the Materials Project", "space_group": "Fd-3m", "origin_choice": 2, "cell": {"a": 10.619}, "sites": [["Nd", "16c", 0, 0, 0], ["Sn", "16d", 0.5, 0.5, 0.5], ["O", "8a", 0.125, 0.125, 0.125], ["O", "48f", 0.4172, 0.125, 0.125]]}}, "notes_on_the_results": {"notes": ["Through its 8 O, Nd shares edges with 6 Nd and 6 Sn. Through its 6 O, Sn shares edges with 6 Nd, and corners with 6 Sn (Sn–O–Sn 130°).", "The relaxed crystal is itself among the listed phases, one from the Materials Project, and the Materials Project or the COD lists a sample in its space group.", "No moments survive from a start with parallel spins.", "The band gap is direct, at Γ.", "In VASP's r²SCAN, the gap with spin–orbit coupling is 3.53 eV, against 3.54 eV without it."]}, "run_times": {"relaxation_and_ground_state": ["The learned potential PET-OMat, first guess at the structure, which DFT may not use (22 atoms): 9 s on 4 vCPUs (AMD EPYC).", "Our DFT code, r²SCAN single point (22 atoms, 3×3×3 k-mesh, spin-polarised): 12 s on 4 vCPUs (Intel Xeon).", "Our DFT code, r²SCAN single point (22 atoms, 5×5×5 k-mesh): 5 s on 16 vCPUs (AMD EPYC).", "Our DFT code, r²SCAN relaxation (22 atoms, 3×3×3 k-mesh, 5 steps): 19 s on 4 vCPUs (Intel Xeon Platinum 8259CL).", "Our DFT code, r²SCAN single point with band energies, 2 runs (22 atoms, 3×3×3 k-mesh): 4 s (bands at 2 k-points) and 14 s (bands at 20 k-points) on 4 vCPUs (Intel Xeon)."]}}